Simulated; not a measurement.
{"formula": "Co2SiO4", "space_group": "Pnma", "property": "sound speeds, the Debye temperature, and rough estimates of the thermal conductivity", "method": {"name": "Christoffel's equation for sound, starting from the crystal as relaxed in vdW-DF2", "program": "VASP 6.6.1", "in_general": "The elastic constants, from strained cells in the ground state's own method, give the speeds and the Debye temperature. Cahill's model gives the conductivity of a glass, and Slack's formula a rough one for the crystal, with no scattering calculated and the anharmonicity guessed from Poisson's ratio. In our test on 51 measured crystals, with r²SCAN's elastic constants, Slack's was typically off by a factor of 2.6, either way. The ground state's own program gives the stresses. Our own scripts fit the elastic constants to them, and apply the published formulas."}, "values": {"longitudinal_sound_speed_of_a_polycrystal_in_km/s": null, "shear_sound_speed_of_a_polycrystal_in_km/s": null, "Debye_mean_of_the_sound_speeds_in_km/s": null, "highest_sound_speed_in_any_direction_in_km/s": null, "lowest_sound_speed_in_any_direction_in_km/s": null, "acoustic_impedance_of_a_polycrystal_in_MRayl": null, "Debye_temperature_from_the_elastic_constants_in_K": null, "least_lattice_thermal_conductivity_at_300_K_by_Cahill's_model_in_W/(m_K)": null, "lattice_thermal_conductivity_at_300_K_by_Slack's_formula_in_W/(m_K)": null}, "structure": {"cell": {"a": 10.57, "b": 6.11, "c": 4.909}, "sites": [["Co", "4a", 0, 0, 0], ["Co", "4c", 0.2181, 0.25, 0.4935], ["Si", "4c", 0.4026, 0.25, 0.932], ["O", "4c", 0.0474, 0.25, 0.7136], ["O", "4c", 0.4078, 0.25, 0.2666], ["O", "8d", 0.1655, 0.5338, 0.2862]], "relaxed_in": "vdW-DF2", "starting_structure": "a measured one from the Crystallography Open Database"}, "notes_on_the_results": {"notes": ["Sound, from the elastic constants by VASP's vdW-DF2: not settled, since a strained cell's calculation failed."]}, "run_times": {"this_calculation": ["The learned potential PET-OMat, finite-difference Hessian to precondition DFT's relaxation, 5 runs (28 atoms): 10 to 12 s each on 4 vCPUs (AMD EPYC), summing to 56 s.", "VASP, vdW-DF2 relaxation in a fixed cell for the elastic constants, 3 runs (28 atoms, 720 k-points, spin-polarised): from 6.6 h (7 steps) to 9.8 h (8 steps) on 32 vCPUs, summing to 23 h.", "VASP, vdW-DF2 relaxation in a fixed cell for the elastic constants, unfinished (28 atoms, 720 k-points, spin-polarised): 10 h on 32 vCPUs (AMD EPYC).", "Together these used 1055 vCPU-hours."]}}